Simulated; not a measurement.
{"formula": "Co2Sn3S3", "space_group": "R-3", "property": "Mössbauer parameters", "of": {"nucleus": "119Sn"}, "method": {"name": "r²SCAN", "program": "dft", "known_error": "In our tests its isomer shifts missed 27 measured ones by 0.12 mm/s on average, and its splittings were typically a quarter off, and too large for tin(II)."}, "notes": ["The parameters are for atoms at rest. Velocities are for the γ ray of 23.87 keV. The splitting has the sign of eQVzz, for the excited level's tabulated quadrupole moment Q of −132 mb (Stone, IAEA, INDC(NDS)-0833, 2021). A site's number counts its element's sites in the structure's order.", "The isomer shift is against CaSnO₃ or SnO₂, from the density at the nucleus by a straight line that is fitted to the measured shifts of 27 sites. How well it ranks similar crystals hasn't been tested.", "Spin–orbit coupling is left out, which can move the gradients at and beside Sn. In our tests it moved some heavy elements' by next to nothing, and Bi's in Bi₂Se₃ by over half."], "structure": {"cell": {"a": 11.955, "c": 14.602}, "sites": [["Co", "6c", 0, 0, 0.2379], ["Co", "18f", -0.0003, 0.4944, 0.2372], ["Sn", "18f", 0.0106, 0.1714, 0.3399], ["Sn", "18f", 0.0617, 0.6058, 0.6059], ["S", "18f", 0.0114, 0.1744, 0.834], ["S", "18f", 0.0545, 0.6053, 0.1044]], "relaxed_in": "r²SCAN", "starting_structure": "a calculated one from the Alexandria database"}, "values": {"sites": {"Sn1": {"isomer_shift_mm_per_s": 2.31, "quadrupole_splitting_mm_per_s": 2.86, "Vzz_1e21_V_per_m2": -32.9, "asymmetry": 0.55, "Vzz_axis": "at 26° to its shortest bond (to Co)"}, "Sn2": {"isomer_shift_mm_per_s": 2.31, "quadrupole_splitting_mm_per_s": 2.83, "Vzz_1e21_V_per_m2": -32.7, "asymmetry": 0.53, "Vzz_axis": "at 23° to its shortest bond (to Co)"}}, "mean_isomer_shift_mm_per_s": 2.31}, "ground_state": {"method": "r²SCAN", "program": "dft", "energy_above_hull_meV_per_atom": 0, "magnetic_order": "none"}, "notes_on_the_results": {"notes": ["By Löwdin's projections, Sn1's valence shell holds 1.54 s and 2.26 p electrons, of which the p orbital along the axis of Vzz holds 0.97 electrons, and the two across it 0.65 each on average; Sn2's valence shell holds 1.54 s and 2.27 p electrons, of which the p orbital along the axis of Vzz holds 0.97 electrons, and the two across it 0.65 each on average. These counts move charge from anions to cations, so they compare only between sites with like neighbours, and to about 0.03 electron. In our tests such counts followed large changes of a gradient, but not always those of about 10%. In a few test crystals an s electron was worth about +3.6 mm/s of shift, and a p electron −0.4.", "The remaining notes are on the crystal's structure and ground state.", "At its size, the gap in r²SCAN is typically 20 to 40% too narrow, by our tests, and can be under half the real one."]}, "run_times": {"this_property": ["r²SCAN single point with electric field gradients (32 atoms, 81 k-points): 19 s on 16 vCPUs (AMD EPYC).", "r²SCAN single point (32 atoms, 81 k-points): 26 s on 16 vCPUs (AMD EPYC).", "Together these used 12 vCPU-minutes."]}}